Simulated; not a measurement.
{"series": "Ions by the loss of X from TaX, in the gas", "what_changes": "the ligand X", "about": "These values are gathered from the members' own records, and the series may have further members that aren't given here. A pair of members is compared in the methods that have both. The methods disagree on it if two put it in opposite orders, each by more than any stated margin, and it's otherwise too close to tell if one is within that margin. Signs are counted likewise. A percentage is null where the mean size is within the margin. Agreement between methods doesn't show that they're right.", "quantities": [{"quantity": "the threshold at 0 K of dissociative attachment, with the electron on what is lost, in eV", "methods_and_checks": ["A threshold is the least energy that an electron has to bring for the parts at rest, with no barrier or resonance calculated, and a negative one means that the step gives out energy. Single points in PySCF, in a triple-zeta basis with diffuse functions (quadruple zeta for CCSD(T)), on ωB97X-D3(BJ) structures, with a shared spin–orbit shift and, unless the value is vertical, zero-point energy. A member may never have been made. Each ion has the lowest form that any start reached. Other isomers weren't searched for, and may lie lower. Thresholds of attachment aren't checked against measurements."], "members": [{"member": "e⁻ + TaH → Ta + H⁻ (X = H)", "note": "The methods disagree on the spin of TaH: the quintet is lower in PBE0-D3(BJ) and r²SCAN-D4, by up to 0.21 eV. The relaxed TaH is taken as the triplet in every method. One determinant may give only part of the spin–orbit lowering of the free Ta, so thresholds that produce it may be too high.", "ωB97M-V": 1.57, "PBE0-D3(BJ)": 1.73, "r²SCAN-D4": 1.94, "B2GP-PLYP-D3(BJ)": 1.77, "CCSD(T)": 1.63}, {"member": "e⁻ + TaMe → Ta + CH3⁻ (X = Me)", "note": "One determinant may give only part of the spin–orbit lowering of the free Ta, so thresholds that produce it may be too high.", "ωB97M-V": 2.42, "PBE0-D3(BJ)": 2.61, "r²SCAN-D4": 2.62, "B2GP-PLYP-D3(BJ)": 2.52, "CCSD(T)": 2.39}, {"member": "e⁻ + TaEt → Ta + C2H5⁻ (X = Et)", "note": "One determinant may give only part of the spin–orbit lowering of the free Ta, so thresholds that produce it may be too high.", "ωB97M-V": 2.5, "PBE0-D3(BJ)": 2.72, "r²SCAN-D4": 2.75, "B2GP-PLYP-D3(BJ)": 2.66, "CCSD(T)": 2.51}, {"member": "e⁻ + TaF → Ta + F⁻ (X = F)", "note": "The spin–orbit shift, which is only rough for a transition metal's ions, is 0.18 eV for this value. In the reference determinant of CCSD(T), TaF is a mixture of spins (⟨S²⟩ is 2.16, against 2.00 for a pure triplet), which makes CCSD(T) and B2GP-PLYP-D3(BJ) less sure. Its own record has more doubts.", "ωB97M-V": 2.58, "PBE0-D3(BJ)": 2.66, "r²SCAN-D4": 2.73, "B2GP-PLYP-D3(BJ)": 2.52, "CCSD(T)": 2.66}, {"member": "e⁻ + TaCl → Ta + Cl⁻ (X = Cl)", "note": "The methods disagree on the spin of TaCl: the quintet is lower in PBE0-D3(BJ) and r²SCAN-D4, by up to 0.22 eV. The relaxed TaCl is taken as the triplet in every method. In the reference determinant of B2GP-PLYP-D3(BJ), TaCl is a mixture of spins (⟨S²⟩ is 2.36, against 2.00 for a pure triplet), which makes B2GP-PLYP-D3(BJ) less sure. Its own record has more doubts.", "ωB97M-V": 0.7, "PBE0-D3(BJ)": 0.81, "r²SCAN-D4": 0.87, "CCSD(T)": 0.76}, {"member": "e⁻ + TaBr → Ta + Br⁻ (X = Br)", "note": "The methods disagree on the spin of TaBr: the quintet is lower in PBE0-D3(BJ) and r²SCAN-D4, by up to 0.28 eV. The relaxed TaBr is taken as the triplet in every method. The methods disagree on the spin of TaBr: the singlet is lower in r²SCAN-D4, by up to 0.02 eV. The relaxed TaBr is taken as the triplet in every method. Its own record has more doubts.", "ωB97M-V": 0.25, "PBE0-D3(BJ)": 0.38, "r²SCAN-D4": 0.43, "B2GP-PLYP-D3(BJ)": 0.35, "CCSD(T)": 0.3}, {"member": "e⁻ + TaI → Ta + I⁻ (X = I)", "note": "The methods disagree on the spin of TaI: the triplet is lower in ωB97M-V, by up to 0.12 eV. The relaxed TaI is taken as the quintet in every method. The spin–orbit shift, which is only rough for a transition metal's ions, is 0.26 eV for this value. Its own record has more doubts.", "PBE0-D3(BJ)": -0.18, "r²SCAN-D4": -0.05, "B2GP-PLYP-D3(BJ)": -0.42}, {"member": "e⁻ + Ta(NH2) → Ta + NH2⁻ (X = NH2, amido)", "note": "In the reference determinant of B2GP-PLYP-D3(BJ), Ta(NH2) is a mixture of spins (⟨S²⟩ is 2.20, against 2.00 for a pure triplet), which makes B2GP-PLYP-D3(BJ) less sure. One determinant may give only part of the spin–orbit lowering of the free Ta, so thresholds that produce it may be too high.", "ωB97M-V": 3.18, "PBE0-D3(BJ)": 3.44, "r²SCAN-D4": 3.59, "B2GP-PLYP-D3(BJ)": 3.26, "CCSD(T)": 3.17}, {"member": "e⁻ + Ta(NMe2) → Ta + NMe2⁻ (X = NMe2, dimethylamido)", "note": "In the reference determinant of B2GP-PLYP-D3(BJ), Ta(NMe2) is a mixture of spins (⟨S²⟩ is 2.19, against 2.00 for a pure triplet), which makes B2GP-PLYP-D3(BJ) less sure. One determinant may give only part of the spin–orbit lowering of the free Ta, so thresholds that produce it may be too high.", "ωB97M-V": 2.94, "PBE0-D3(BJ)": 3.17, "r²SCAN-D4": 3.3, "B2GP-PLYP-D3(BJ)": 3.15, "CCSD(T)": 3.05}, {"member": "e⁻ + Ta(NEtMe) → Ta + NEtMe⁻ (X = NEtMe, ethylmethylamido)", "note": "In the reference determinant of B2GP-PLYP-D3(BJ), Ta(NEtMe) is a mixture of spins (⟨S²⟩ is 2.19, against 2.00 for a pure triplet), which makes B2GP-PLYP-D3(BJ) less sure. One determinant may give only part of the spin–orbit lowering of the free Ta, so thresholds that produce it may be too high.", "ωB97M-V": 2.8, "PBE0-D3(BJ)": 3.04, "r²SCAN-D4": 3.16, "B2GP-PLYP-D3(BJ)": 3.01, "CCSD(T)": 2.91}, {"member": "e⁻ + Ta(NEt2) → Ta + NEt2⁻ (X = NEt2, diethylamido)", "note": "In the reference determinant of B2GP-PLYP-D3(BJ), Ta(NEt2) is a mixture of spins (⟨S²⟩ is 2.19, against 2.00 for a pure triplet), which makes B2GP-PLYP-D3(BJ) less sure. One determinant may give only part of the spin–orbit lowering of the free Ta, so thresholds that produce it may be too high.", "ωB97M-V": 2.69, "PBE0-D3(BJ)": 2.95, "r²SCAN-D4": 3.05, "B2GP-PLYP-D3(BJ)": 2.92, "CCSD(T)": 2.8}, {"member": "e⁻ + Ta(OH) → Ta + OH⁻ (X = OH, hydroxo)", "note": "The spin–orbit shift, which is only rough for a transition metal's ions, is 0.30 eV for this value. In the reference determinant of CCSD(T), Ta(OH) is a mixture of spins (⟨S²⟩ is 2.20, against 2.00 for a pure triplet), which makes CCSD(T) and B2GP-PLYP-D3(BJ) less sure. Its own record has more doubts.", "ωB97M-V": 2.97, "PBE0-D3(BJ)": 3.13, "r²SCAN-D4": 3.15, "B2GP-PLYP-D3(BJ)": 2.95, "CCSD(T)": 3.01}, {"member": "e⁻ + Ta(OMe) → Ta + OCH3⁻ (X = OMe, methoxo)", "note": "The spin–orbit shift, which is only rough for a transition metal's ions, is 0.31 eV for this value. In the reference determinant of CCSD(T), Ta(OMe) is a mixture of spins (⟨S²⟩ is 2.18, against 2.00 for a pure triplet), which makes CCSD(T) and B2GP-PLYP-D3(BJ) less sure. Its own record has more doubts.", "ωB97M-V": 2.76, "PBE0-D3(BJ)": 2.89, "r²SCAN-D4": 2.9, "B2GP-PLYP-D3(BJ)": 2.86, "CCSD(T)": 2.9}, {"member": "e⁻ + Ta(OEt) → Ta + OEt⁻ (X = OEt, ethoxo)", "note": "The spin–orbit shift, which is only rough for a transition metal's ions, is 0.31 eV for this value. In the reference determinant of CCSD(T), Ta(OEt) is a mixture of spins (⟨S²⟩ is 2.18, against 2.00 for a pure triplet), which makes CCSD(T) and B2GP-PLYP-D3(BJ) less sure. Its own record has more doubts.", "ωB97M-V": 2.67, "PBE0-D3(BJ)": 2.8, "r²SCAN-D4": 2.79, "B2GP-PLYP-D3(BJ)": 2.77, "CCSD(T)": 2.8}, {"member": "e⁻ + Ta(SH) → Ta + SH⁻ (X = SH, sulfanyl)", "note": "The methods disagree on the spin of Ta(SH): the quintet is lower in PBE0-D3(BJ), by up to 0.05 eV. The relaxed Ta(SH) is taken as the triplet in every method. In the reference determinant of B2GP-PLYP-D3(BJ), Ta(SH) is a mixture of spins (⟨S²⟩ is 2.32, against 2.00 for a pure triplet), which makes B2GP-PLYP-D3(BJ) less sure. Its own record has more doubts.", "ωB97M-V": 0.92, "PBE0-D3(BJ)": 1.23, "r²SCAN-D4": 1.41, "B2GP-PLYP-D3(BJ)": 1.1, "CCSD(T)": 0.98}]}, {"quantity": "the threshold at 0 K of dissociative ionisation, in eV", "methods_and_checks": ["A threshold is the least energy that an electron has to bring for the parts at rest, with no barrier or resonance calculated, and a negative one means that the step gives out energy. Single points in PySCF, in a triple-zeta basis with diffuse functions (quadruple zeta for CCSD(T)), on ωB97X-D3(BJ) structures, with a shared spin–orbit shift and, unless the value is vertical, zero-point energy. A member may never have been made. Each ion has the lowest form that any start reached. Other isomers weren't searched for, and may lie lower. The check that follows covers only the members that are marked as within it. On 16 measured thresholds of dissociative ionisation (of halomethanes, three hydrides and three carbonyls), ωB97M-V is off by a mean of 0.25 eV (2.1%), which passes the limit of 3% that was set beforehand, as do its trends."], "members": [{"member": "e⁻ + TaH → Ta⁺ + H + 2 e⁻ (X = H)", "note": "The methods disagree on the spin of TaH: the quintet is lower in PBE0-D3(BJ) and r²SCAN-D4, by up to 0.21 eV. The relaxed TaH is taken as the triplet in every method. The spin–orbit shift, which is only rough for a transition metal's ions, is 0.16 eV for this value. Its own record has more doubts.", "ωB97M-V": 10.05, "PBE0-D3(BJ)": 9.71, "r²SCAN-D4": 9.87, "B2GP-PLYP-D3(BJ)": 9.89, "CCSD(T)": 9.99}, {"member": "e⁻ + TaMe → Ta⁺ + CH3 + 2 e⁻ (X = Me)", "note": "One determinant may give only part of the spin–orbit lowering of the free Ta⁺, so thresholds that produce it may be too high.", "ωB97M-V": 10.18, "PBE0-D3(BJ)": 9.93, "r²SCAN-D4": 9.74, "B2GP-PLYP-D3(BJ)": 10.09, "CCSD(T)": 10.08}, {"member": "e⁻ + TaEt → Ta⁺ + C2H5 + 2 e⁻ (X = Et)", "note": "One determinant may give only part of the spin–orbit lowering of the free Ta⁺, so thresholds that produce it may be too high.", "ωB97M-V": 9.97, "PBE0-D3(BJ)": 9.73, "r²SCAN-D4": 9.56, "B2GP-PLYP-D3(BJ)": 9.94, "CCSD(T)": 9.92}, {"member": "e⁻ + TaF → Ta⁺ + F + 2 e⁻ (X = F)", "note": "In the reference determinant of CCSD(T), TaF is a mixture of spins (⟨S²⟩ is 2.16, against 2.00 for a pure triplet), which makes CCSD(T) and B2GP-PLYP-D3(BJ) less sure. One determinant may give only part of the spin–orbit lowering of the free Ta⁺, so thresholds that produce it may be too high.", "ωB97M-V": 13.62, "PBE0-D3(BJ)": 13.27, "r²SCAN-D4": 13.27, "B2GP-PLYP-D3(BJ)": 13.49, "CCSD(T)": 13.64}, {"member": "e⁻ + TaCl → Ta⁺ + Cl + 2 e⁻ (X = Cl)", "note": "The methods disagree on the spin of TaCl: the quintet is lower in PBE0-D3(BJ) and r²SCAN-D4, by up to 0.22 eV. The relaxed TaCl is taken as the triplet in every method. The spin–orbit shift, which is only rough for a transition metal's ions, is 0.16 eV for this value. Its own record has more doubts.", "ωB97M-V": 11.99, "PBE0-D3(BJ)": 11.72, "r²SCAN-D4": 11.69, "B2GP-PLYP-D3(BJ)": 11.87, "CCSD(T)": 11.92}, {"member": "e⁻ + TaBr → Ta⁺ + Br + 2 e⁻ (X = Br)", "note": "The methods disagree on the spin of TaBr: the quintet is lower in PBE0-D3(BJ) and r²SCAN-D4, by up to 0.28 eV. The relaxed TaBr is taken as the triplet in every method. The methods disagree on the spin of TaBr: the singlet is lower in r²SCAN-D4, by up to 0.02 eV. The relaxed TaBr is taken as the triplet in every method. Its own record has more doubts.", "ωB97M-V": 11.2, "PBE0-D3(BJ)": 11.03, "r²SCAN-D4": 11.01, "B2GP-PLYP-D3(BJ)": 11.2, "CCSD(T)": 11.2}, {"member": "e⁻ + TaI → Ta⁺ + I + 2 e⁻ (X = I)", "note": "The methods disagree on the spin of TaI: the triplet is lower in ωB97M-V, by up to 0.12 eV. The relaxed TaI is taken as the quintet in every method. The spin–orbit shift, which is only rough for a transition metal's ions, is 0.36 eV for this value. Its own record has more doubts.", "ωB97M-V": 9.89, "PBE0-D3(BJ)": 10.19, "r²SCAN-D4": 10.2, "B2GP-PLYP-D3(BJ)": 10.11, "CCSD(T)": 9.92}, {"member": "e⁻ + Ta(NH2) → Ta⁺ + NH2 + 2 e⁻ (X = NH2, amido)", "note": "In the reference determinant of B2GP-PLYP-D3(BJ), Ta(NH2) is a mixture of spins (⟨S²⟩ is 2.20, against 2.00 for a pure triplet), which makes B2GP-PLYP-D3(BJ) less sure. One determinant may give only part of the spin–orbit lowering of the free Ta⁺, so thresholds that produce it may be too high.", "ωB97M-V": 11.57, "PBE0-D3(BJ)": 11.38, "r²SCAN-D4": 11.37, "B2GP-PLYP-D3(BJ)": 11.52, "CCSD(T)": 11.53}, {"member": "e⁻ + Ta(NMe2) → Ta⁺ + NMe2 + 2 e⁻ (X = NMe2, dimethylamido)", "note": "In the reference determinant of B2GP-PLYP-D3(BJ), Ta(NMe2) is a mixture of spins (⟨S²⟩ is 2.19, against 2.00 for a pure triplet), which makes B2GP-PLYP-D3(BJ) less sure. One determinant may give only part of the spin–orbit lowering of the free Ta⁺, so thresholds that produce it may be too high.", "ωB97M-V": 11.12, "PBE0-D3(BJ)": 10.97, "r²SCAN-D4": 10.95, "B2GP-PLYP-D3(BJ)": 11.23, "CCSD(T)": 11.2}, {"member": "e⁻ + Ta(NEtMe) → Ta⁺ + NEtMe + 2 e⁻ (X = NEtMe, ethylmethylamido)", "note": "In the reference determinant of B2GP-PLYP-D3(BJ), Ta(NEtMe) is a mixture of spins (⟨S²⟩ is 2.19, against 2.00 for a pure triplet), which makes B2GP-PLYP-D3(BJ) less sure. One determinant may give only part of the spin–orbit lowering of the free Ta⁺, so thresholds that produce it may be too high.", "ωB97M-V": 11.08, "PBE0-D3(BJ)": 10.93, "r²SCAN-D4": 10.92, "B2GP-PLYP-D3(BJ)": 11.2, "CCSD(T)": 11.17}, {"member": "e⁻ + Ta(NEt2) → Ta⁺ + NEt2 + 2 e⁻ (X = NEt2, diethylamido)", "note": "In the reference determinant of B2GP-PLYP-D3(BJ), Ta(NEt2) is a mixture of spins (⟨S²⟩ is 2.19, against 2.00 for a pure triplet), which makes B2GP-PLYP-D3(BJ) less sure. One determinant may give only part of the spin–orbit lowering of the free Ta⁺, so thresholds that produce it may be too high.", "ωB97M-V": 11.07, "PBE0-D3(BJ)": 10.92, "r²SCAN-D4": 10.9, "B2GP-PLYP-D3(BJ)": 11.21, "CCSD(T)": 11.17}, {"member": "e⁻ + Ta(OH) → Ta⁺ + OH + 2 e⁻ (X = OH, hydroxo)", "note": "In the reference determinant of CCSD(T), Ta(OH) is a mixture of spins (⟨S²⟩ is 2.20, against 2.00 for a pure triplet), which makes CCSD(T) and B2GP-PLYP-D3(BJ) less sure. One determinant may give only part of the spin–orbit lowering of the free Ta⁺, so thresholds that produce it may be too high.", "ωB97M-V": 12.39, "PBE0-D3(BJ)": 12.1, "r²SCAN-D4": 12.01, "B2GP-PLYP-D3(BJ)": 12.3, "CCSD(T)": 12.43}, {"member": "e⁻ + Ta(OMe) → Ta⁺ + OCH3 + 2 e⁻ (X = OMe, methoxo)", "note": "In the reference determinant of CCSD(T), Ta(OMe) is a mixture of spins (⟨S²⟩ is 2.18, against 2.00 for a pure triplet), which makes CCSD(T) and B2GP-PLYP-D3(BJ) less sure. One determinant may give only part of the spin–orbit lowering of the free Ta⁺, so thresholds that produce it may be too high.", "ωB97M-V": 11.93, "PBE0-D3(BJ)": 11.66, "r²SCAN-D4": 11.54, "B2GP-PLYP-D3(BJ)": 11.98, "CCSD(T)": 12.07}, {"member": "e⁻ + Ta(OEt) → Ta⁺ + OEt + 2 e⁻ (X = OEt, ethoxo)", "note": "In the reference determinant of CCSD(T), Ta(OEt) is a mixture of spins (⟨S²⟩ is 2.18, against 2.00 for a pure triplet), which makes CCSD(T) and B2GP-PLYP-D3(BJ) less sure. One determinant may give only part of the spin–orbit lowering of the free Ta⁺, so thresholds that produce it may be too high. Its own record has more doubts.", "ωB97M-V": 11.92, "PBE0-D3(BJ)": 11.65, "r²SCAN-D4": 11.54, "B2GP-PLYP-D3(BJ)": 11.99, "CCSD(T)": 12.09}, {"member": "e⁻ + Ta(SH) → Ta⁺ + SH + 2 e⁻ (X = SH, sulfanyl)", "note": "The methods disagree on the spin of Ta(SH): the quintet is lower in PBE0-D3(BJ), by up to 0.05 eV. The relaxed Ta(SH) is taken as the triplet in every method. In the reference determinant of B2GP-PLYP-D3(BJ), Ta(SH) is a mixture of spins (⟨S²⟩ is 2.32, against 2.00 for a pure triplet), which makes B2GP-PLYP-D3(BJ) less sure. Its own record has more doubts.", "ωB97M-V": 10.9, "PBE0-D3(BJ)": 10.81, "r²SCAN-D4": 10.87, "B2GP-PLYP-D3(BJ)": 10.89, "CCSD(T)": 10.87}], "agreement": {"margin": 0.05, "all methods": {"on_each_member's_sign": {"agree": 15, "disagree": 0}, "on_each_pair's_order": {"agree": 89, "disagree": 6, "too_close_to_tell": 10}}, "PBE0-D3(BJ) against ωB97M-V": {"on_each_member's_sign": {"agree": 15, "disagree": 0}, "on_each_pair's_order": {"agree": 97, "disagree": 3, "too_close_to_tell": 5}, "mean_difference": -0.192, "mean_absolute_difference_as_percent_of_the_mean_size": 2.1, "mean_absolute_difference_in_changes_between_members_as_percent_of_their_mean_size": 12.8}, "r²SCAN-D4 against ωB97M-V": {"on_each_member's_sign": {"agree": 15, "disagree": 0}, "on_each_pair's_order": {"agree": 95, "disagree": 4, "too_close_to_tell": 6}, "mean_difference": -0.229, "mean_absolute_difference_as_percent_of_the_mean_size": 2.4, "mean_absolute_difference_in_changes_between_members_as_percent_of_their_mean_size": 17.2}, "B2GP-PLYP-D3(BJ) against ωB97M-V": {"on_each_member's_sign": {"agree": 15, "disagree": 0}, "on_each_pair's_order": {"agree": 92, "disagree": 4, "too_close_to_tell": 9}, "mean_difference": 0.002, "mean_absolute_difference_as_percent_of_the_mean_size": 0.8, "mean_absolute_difference_in_changes_between_members_as_percent_of_their_mean_size": 11.4}, "CCSD(T) against ωB97M-V": {"on_each_member's_sign": {"agree": 15, "disagree": 0}, "on_each_pair's_order": {"agree": 95, "disagree": 2, "too_close_to_tell": 8}, "mean_difference": 0.0213, "mean_absolute_difference_as_percent_of_the_mean_size": 0.6, "mean_absolute_difference_in_changes_between_members_as_percent_of_their_mean_size": 8.2}}}, {"quantity": "the threshold at 0 K of dissociative attachment, with the electron on what remains, in eV", "methods_and_checks": ["A threshold is the least energy that an electron has to bring for the parts at rest, with no barrier or resonance calculated, and a negative one means that the step gives out energy. Single points in PySCF, in a triple-zeta basis with diffuse functions (quadruple zeta for CCSD(T)), on ωB97X-D3(BJ) structures, with a shared spin–orbit shift and, unless the value is vertical, zero-point energy. A member may never have been made. Each ion has the lowest form that any start reached. Other isomers weren't searched for, and may lie lower. Thresholds of attachment aren't checked against measurements."], "members": [{"member": "e⁻ + TaH → Ta⁻ + H (X = H)", "note": "The methods disagree on the spin of TaH: the quintet is lower in PBE0-D3(BJ) and r²SCAN-D4, by up to 0.21 eV. The relaxed TaH is taken as the triplet in every method. The spin–orbit shift, which is only rough for a transition metal's ions, is 0.26 eV for this value. Its own record has more doubts.", "ωB97M-V": 2.55, "PBE0-D3(BJ)": 2.18, "r²SCAN-D4": 2.39, "B2GP-PLYP-D3(BJ)": 2.48, "CCSD(T)": 2.38}, {"member": "e⁻ + TaMe → Ta⁻ + CH3 (X = Me)", "note": "One determinant may give only part of the spin–orbit lowering of the free Ta⁻, so thresholds that produce it may be too high.", "ωB97M-V": 2.69, "PBE0-D3(BJ)": 2.4, "r²SCAN-D4": 2.27, "B2GP-PLYP-D3(BJ)": 2.68, "CCSD(T)": 2.47}, {"member": "e⁻ + TaEt → Ta⁻ + C2H5 (X = Et)", "note": "One determinant may give only part of the spin–orbit lowering of the free Ta⁻, so thresholds that produce it may be too high.", "ωB97M-V": 2.48, "PBE0-D3(BJ)": 2.19, "r²SCAN-D4": 2.09, "B2GP-PLYP-D3(BJ)": 2.53, "CCSD(T)": 2.3}, {"member": "e⁻ + TaF → Ta⁻ + F (X = F)", "note": "The spin–orbit shift, which is only rough for a transition metal's ions, is 0.13 eV for this value. In the reference determinant of CCSD(T), TaF is a mixture of spins (⟨S²⟩ is 2.16, against 2.00 for a pure triplet), which makes CCSD(T) and B2GP-PLYP-D3(BJ) less sure. Its own record has more doubts.", "ωB97M-V": 6.13, "PBE0-D3(BJ)": 5.74, "r²SCAN-D4": 5.8, "B2GP-PLYP-D3(BJ)": 6.08, "CCSD(T)": 6.02}, {"member": "e⁻ + TaCl → Ta⁻ + Cl (X = Cl)", "note": "The methods disagree on the spin of TaCl: the quintet is lower in PBE0-D3(BJ) and r²SCAN-D4, by up to 0.22 eV. The relaxed TaCl is taken as the triplet in every method. The spin–orbit shift, which is only rough for a transition metal's ions, is 0.26 eV for this value. Its own record has more doubts.", "ωB97M-V": 4.5, "PBE0-D3(BJ)": 4.19, "r²SCAN-D4": 4.22, "B2GP-PLYP-D3(BJ)": 4.47, "CCSD(T)": 4.31}, {"member": "e⁻ + TaBr → Ta⁻ + Br (X = Br)", "note": "The methods disagree on the spin of TaBr: the quintet is lower in PBE0-D3(BJ) and r²SCAN-D4, by up to 0.28 eV. The relaxed TaBr is taken as the triplet in every method. The methods disagree on the spin of TaBr: the singlet is lower in r²SCAN-D4, by up to 0.02 eV. The relaxed TaBr is taken as the triplet in every method. Its own record has more doubts.", "ωB97M-V": 3.71, "PBE0-D3(BJ)": 3.5, "r²SCAN-D4": 3.54, "B2GP-PLYP-D3(BJ)": 3.8, "CCSD(T)": 3.59}, {"member": "e⁻ + TaI → Ta⁻ + I (X = I)", "note": "The methods disagree on the spin of TaI: the triplet is lower in ωB97M-V, by up to 0.12 eV. The relaxed TaI is taken as the quintet in every method. The spin–orbit shift, which is only rough for a transition metal's ions, is 0.26 eV for this value. Its own record has more doubts.", "ωB97M-V": 2.4, "PBE0-D3(BJ)": 2.65, "r²SCAN-D4": 2.73, "B2GP-PLYP-D3(BJ)": 2.7, "CCSD(T)": 2.31}, {"member": "e⁻ + Ta(NH2) → Ta⁻ + NH2 (X = NH2, amido)", "note": "In the reference determinant of B2GP-PLYP-D3(BJ), Ta(NH2) is a mixture of spins (⟨S²⟩ is 2.20, against 2.00 for a pure triplet), which makes B2GP-PLYP-D3(BJ) less sure. One determinant may give only part of the spin–orbit lowering of the free Ta⁻, so thresholds that produce it may be too high.", "ωB97M-V": 4.08, "PBE0-D3(BJ)": 3.84, "r²SCAN-D4": 3.9, "B2GP-PLYP-D3(BJ)": 4.11, "CCSD(T)": 3.92}, {"member": "e⁻ + Ta(NMe2) → Ta⁻ + NMe2 (X = NMe2, dimethylamido)", "note": "In the reference determinant of B2GP-PLYP-D3(BJ), Ta(NMe2) is a mixture of spins (⟨S²⟩ is 2.19, against 2.00 for a pure triplet), which makes B2GP-PLYP-D3(BJ) less sure. One determinant may give only part of the spin–orbit lowering of the free Ta⁻, so thresholds that produce it may be too high.", "ωB97M-V": 3.63, "PBE0-D3(BJ)": 3.43, "r²SCAN-D4": 3.48, "B2GP-PLYP-D3(BJ)": 3.82, "CCSD(T)": 3.58}, {"member": "e⁻ + Ta(NEtMe) → Ta⁻ + NEtMe (X = NEtMe, ethylmethylamido)", "note": "In the reference determinant of B2GP-PLYP-D3(BJ), Ta(NEtMe) is a mixture of spins (⟨S²⟩ is 2.19, against 2.00 for a pure triplet), which makes B2GP-PLYP-D3(BJ) less sure. One determinant may give only part of the spin–orbit lowering of the free Ta⁻, so thresholds that produce it may be too high.", "ωB97M-V": 3.59, "PBE0-D3(BJ)": 3.39, "r²SCAN-D4": 3.44, "B2GP-PLYP-D3(BJ)": 3.79, "CCSD(T)": 3.56}, {"member": "e⁻ + Ta(NEt2) → Ta⁻ + NEt2 (X = NEt2, diethylamido)", "note": "In the reference determinant of B2GP-PLYP-D3(BJ), Ta(NEt2) is a mixture of spins (⟨S²⟩ is 2.19, against 2.00 for a pure triplet), which makes B2GP-PLYP-D3(BJ) less sure. One determinant may give only part of the spin–orbit lowering of the free Ta⁻, so thresholds that produce it may be too high.", "ωB97M-V": 3.58, "PBE0-D3(BJ)": 3.38, "r²SCAN-D4": 3.43, "B2GP-PLYP-D3(BJ)": 3.8, "CCSD(T)": 3.55}, {"member": "e⁻ + Ta(OH) → Ta⁻ + OH (X = OH, hydroxo)", "note": "In the reference determinant of CCSD(T), Ta(OH) is a mixture of spins (⟨S²⟩ is 2.20, against 2.00 for a pure triplet), which makes CCSD(T) and B2GP-PLYP-D3(BJ) less sure. One determinant may give only part of the spin–orbit lowering of the free Ta⁻, so thresholds that produce it may be too high.", "ωB97M-V": 4.9, "PBE0-D3(BJ)": 4.56, "r²SCAN-D4": 4.54, "B2GP-PLYP-D3(BJ)": 4.9, "CCSD(T)": 4.81}, {"member": "e⁻ + Ta(OMe) → Ta⁻ + OCH3 (X = OMe, methoxo)", "note": "In the reference determinant of CCSD(T), Ta(OMe) is a mixture of spins (⟨S²⟩ is 2.18, against 2.00 for a pure triplet), which makes CCSD(T) and B2GP-PLYP-D3(BJ) less sure. One determinant may give only part of the spin–orbit lowering of the free Ta⁻, so thresholds that produce it may be too high.", "ωB97M-V": 4.44, "PBE0-D3(BJ)": 4.12, "r²SCAN-D4": 4.07, "B2GP-PLYP-D3(BJ)": 4.57, "CCSD(T)": 4.46}, {"member": "e⁻ + Ta(OEt) → Ta⁻ + OEt (X = OEt, ethoxo)", "note": "In the reference determinant of CCSD(T), Ta(OEt) is a mixture of spins (⟨S²⟩ is 2.18, against 2.00 for a pure triplet), which makes CCSD(T) and B2GP-PLYP-D3(BJ) less sure. One determinant may give only part of the spin–orbit lowering of the free Ta⁻, so thresholds that produce it may be too high. Its own record has more doubts.", "ωB97M-V": 4.43, "PBE0-D3(BJ)": 4.12, "r²SCAN-D4": 4.06, "B2GP-PLYP-D3(BJ)": 4.59, "CCSD(T)": 4.47}, {"member": "e⁻ + Ta(SH) → Ta⁻ + SH (X = SH, sulfanyl)", "note": "The methods disagree on the spin of Ta(SH): the quintet is lower in PBE0-D3(BJ), by up to 0.05 eV. The relaxed Ta(SH) is taken as the triplet in every method. In the reference determinant of B2GP-PLYP-D3(BJ), Ta(SH) is a mixture of spins (⟨S²⟩ is 2.32, against 2.00 for a pure triplet), which makes B2GP-PLYP-D3(BJ) less sure. Its own record has more doubts.", "ωB97M-V": 3.41, "PBE0-D3(BJ)": 3.27, "r²SCAN-D4": 3.39, "B2GP-PLYP-D3(BJ)": 3.49, "CCSD(T)": 3.25}], "agreement": {"margin": 0.05, "all methods": {"on_each_member's_sign": {"agree": 15, "disagree": 0}, "on_each_pair's_order": {"agree": 89, "disagree": 6, "too_close_to_tell": 10}}, "PBE0-D3(BJ) against ωB97M-V": {"on_each_member's_sign": {"agree": 15, "disagree": 0}, "on_each_pair's_order": {"agree": 97, "disagree": 3, "too_close_to_tell": 5}, "mean_difference": -0.237, "mean_absolute_difference_as_percent_of_the_mean_size": 7.2, "mean_absolute_difference_in_changes_between_members_as_percent_of_their_mean_size": 12.4}, "r²SCAN-D4 against ωB97M-V": {"on_each_member's_sign": {"agree": 15, "disagree": 0}, "on_each_pair's_order": {"agree": 95, "disagree": 4, "too_close_to_tell": 6}, "mean_difference": -0.211, "mean_absolute_difference_as_percent_of_the_mean_size": 6.8, "mean_absolute_difference_in_changes_between_members_as_percent_of_their_mean_size": 17.1}, "B2GP-PLYP-D3(BJ) against ωB97M-V": {"on_each_member's_sign": {"agree": 15, "disagree": 0}, "on_each_pair's_order": {"agree": 92, "disagree": 4, "too_close_to_tell": 9}, "mean_difference": 0.086, "mean_absolute_difference_as_percent_of_the_mean_size": 2.8, "mean_absolute_difference_in_changes_between_members_as_percent_of_their_mean_size": 11.2}, "CCSD(T) against ωB97M-V": {"on_each_member's_sign": {"agree": 15, "disagree": 0}, "on_each_pair's_order": {"agree": 95, "disagree": 2, "too_close_to_tell": 8}, "mean_difference": -0.103, "mean_absolute_difference_as_percent_of_the_mean_size": 2.9, "mean_absolute_difference_in_changes_between_members_as_percent_of_their_mean_size": 7.9}}}]}